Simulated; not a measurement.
{"formula": "SrNb8O14", "space_group": "Pbam", "property": "Seebeck coefficient against doping and temperature", "of": {"carriers": "holes"}, "method": {"name": "Boltzmann equation at a constant relaxation time, on HSE06's bands with spin–orbit coupling, as our own script fitted them to its levels and r²SCAN's", "program": "The DFT code and BoltzTraP2 26.3.1", "known_error": "In our tests on 16 doped crystals with gaps under 1 eV in r²SCAN, it missed 66 measured coefficients by 20 μV/K in the median, and nine in ten by under 70. Our checks add no k-points between the lines that a note describes, so a value can occasionally be off by several times what they show, above all where many bands cross near an edge, as in a supercell."}, "notes": ["Each mass is that of one parabolic band with as many holes and the same conductivity or Seebeck coefficient. Those are of the holes alone, and count the undoped crystal's own among them.", "The values without an axis are for grains of all orientations side by side.", "While one sign of carrier conducts, the coefficient depends on how the relaxation time changes with energy, and not on its length. The second set of values has scattering in proportion to the density of states, which in doped crystals missed measurements by more, nearly always falling short, and sometimes had the wrong sign.", "Doping only moves the Fermi level in the static crystal's bands, which is crude at 10²¹ per cm³. Phonon drag and polarons are left out, and whether the crystal can be so doped or so heated isn't calculated."], "caution": "Some of these results are doubtful; see the notes after them.", "values": {"net_doping_per_cm3": [1e+18, 1e+19, 1e+20, 1e+21], "seebeck_coefficient_microvolt_per_K": {"300 K": [738, 540, 342, 151], "600 K": [744, 591, 393, 193], "900 K": [-360, 308, 410, 214]}, "seebeck_coefficient_with_scattering_by_density_of_states_microvolt_per_K": {"300 K": [711, 512, 317, 144], "600 K": [387, 593, 400, 207], "900 K": [-536, -312, 394, 230]}, "seebeck_coefficient_by_axis_microvolt_per_K": {"a": {"300 K": [736, 538, 339, 136], "600 K": [729, 582, 384, 184], "900 K": [-364, 291, 413, 219]}, "b": {"300 K": [741, 543, 345, 154], "600 K": [776, 591, 393, 193], "900 K": [0, 503, 408, 207]}, "c": {"300 K": [734, 536, 339, 156], "600 K": [687, 596, 399, 201], "900 K": [-508, null, 413, 224]}}, "conductivity_over_relaxation_time_1e18_per_ohm_m_s": {"300 K": [0.0062, 0.062, 0.6, 5.1], "600 K": [0.0043, 0.042, 0.42, 3.8], "900 K": [0.048, 0.045, 0.34, 3.1]}, "conductivity_over_relaxation_time_by_axis_1e18_per_ohm_m_s": {"a": {"300 K": [0.0038, 0.038, 0.37, 3.2], "600 K": [0.0025, 0.024, 0.24, 2.1], "900 K": [0.029, 0.026, 0.19, 1.7]}, "b": {"300 K": [0.01, 0.1, 1.0, 8.6], "600 K": [0.0072, 0.071, 0.7, 6.5], "900 K": [0.034, 0.063, 0.56, 5.2]}, "c": {"300 K": [0.0045, 0.045, 0.44, 3.7], "600 K": [0.0034, 0.032, 0.31, 2.9], "900 K": [0.081, 0.047, 0.26, 2.5]}}, "undoped_seebeck_coefficient_microvolt_per_K": {"600 K": -568, "900 K": -422}, "undoped_seebeck_coefficient_with_scattering_by_density_of_states_microvolt_per_K": {"600 K": -777, "900 K": -529}, "undoped_seebeck_coefficient_by_axis_microvolt_per_K": {"a": {"600 K": -594, "900 K": -421}, "b": {"600 K": null, "900 K": -124}, "c": {"600 K": -731, "900 K": -530}}, "undoped_conductivity_over_relaxation_time_1e18_per_ohm_m_s": {"600 K": 0.0019, "900 K": 0.056}, "undoped_conductivity_over_relaxation_time_by_axis_1e18_per_ohm_m_s": {"a": {"600 K": 0.0012, "900 K": 0.034}, "b": {"600 K": 0.0013, "900 K": 0.035}, "c": {"600 K": 0.0031, "900 K": 0.098}}, "undoped_carriers_of_each_sign_per_cm3": {"600 K": 6.7e+16, "900 K": 2.2e+18}, "fermi_level_below_the_valence_band_top_eV": {"300 K": [-0.17, -0.11, -0.05, 0.02], "600 K": [-0.39, -0.27, -0.15, -0.02], "900 K": [-0.54, -0.44, -0.26, -0.07]}, "conductivity_mass_in_electron_masses": {"300 K": [4.6, 4.6, 4.7, 5.5], "600 K": [6.7, 6.7, 6.7, 7.3], "900 K": [8.4, 8.4, 8.4, 9.0]}, "seebeck_mass_in_electron_masses": {"300 K": [6.7, 6.7, 6.6, 6.2], "600 K": [5.0, 5.0, 4.9, 4.5], "900 K": [3.9, 3.9, 3.9, 3.6]}, "highest_power_factor_over_relaxation_time_1e10_W_per_m_K2_s": {"300 K": 12, "600 K": 14, "900 K": 14}, "doping_at_that_power_factor_per_cm3": {"300 K": 7e+20, "600 K": 1e+21, "900 K": 1e+21}, "seebeck_coefficient_at_that_power_factor_microvolt_per_K": {"300 K": 185, "600 K": 193, "900 K": 214}, "gap_of_these_bands_eV": 0.92}, "structure": {"cell": {"a": 9.255, "b": 10.281, "c": 5.949}, "sites": [["Sr", "2a", 0, 0, 0], ["Nb", "4g", 0.1195, 0.335, 0], ["Nb", "4h", 0.117, 0.8371, 0.5], ["Nb", "8i", 0.1253, 0.5767, 0.2313], ["O", "2b", 0, 0, 0.5], ["O", "2d", 0, 0.5, 0.5], ["O", "4g", 0.2365, 0.1514, 0], ["O", "4h", 0.233, 0.6802, 0.5], ["O", "8i", 0.0057, 0.7537, 0.2466], ["O", "8i", 0.2393, 0.9136, 0.2468]], "relaxed_in": "r²SCAN", "starting_structure": "a measured one from the Crystallography Open Database"}, "ground_state": {"method": "r²SCAN", "program": "dft", "energy_above_hull_meV_per_atom": 0, "magnetic_order": "none"}, "notes_on_the_results": {"notes": ["The bands are r²SCAN's, corrected by a fit to HSE06's own levels at 48 k-points. Near the edges the fit misses a point that is left out of it by about 7 meV, on average.", "The bands have a gap of 0.92 eV, against a gap of 0.41 eV in r²SCAN with spin–orbit coupling. HSE06 was made self-consistent on a thin k-mesh, which can widen a narrow gap by about 0.05 eV.", "Within 0.3 eV of their top, the valence bands have maxima at Γ (one valley), at Γ (one valley, 0.02 eV lower), at the zone-boundary point k = (0, 0.5, 0.5) (one valley, 0.04 eV lower), at a point near k = (0.5, 0, 0.2) (2 valleys, 0.06 eV lower) and further off at other points. Here k is in the reciprocal axes of the conventional cell. Valleys with a barrier of under 15 meV between them count as one. Where two bands cross, the interpolation can make the crossing look like a valley.", "The sums count the calculated bands' states within 1.2 eV of the band edges, with BoltzTraP2's limit on the Fermi function's argument (fd._FD_XMAX) set to 60. For the second set, our script finds the mean squared velocity at each energy in bins of 0.005 meV, on up to eight randomly shifted k-meshes.", "BoltzTraP2 interpolated the bands from 268 k-points that symmetry leaves distinct, and misses further points near the edges by about 2 meV. The crystal's lattice planes lie up to 10.3 Å apart, so each k-point near a band edge was put on a line of 12 across the zone, at right angles to those planes. As a check, the sums were repeated with lines of half as many, and with a Fourier series that is smoother from one line to the next, each time with other random shifts. That changes the given tables of Seebeck coefficients and conductivities by 5% or less, with a coefficient's size taken as at least 86 μV/K and at most 500. Any that it changes by over 5%, or doesn't give, is null, as is an axis's coefficient wherever its conductivity is. So is any mass or power factor that rests on one, or itself changes by over 10%, or whose best doping isn't settled.", "The undoped crystal's own electrons and holes change the coefficient by 10 μV/K or more up to 10¹⁸ per cm³ at 600 K and up to 10¹⁹ at 900 K, and the second set's often at heavier doping and lower temperature too. Those values, of which some even have their sign reversed, hang on the gap, and on giving electrons and holes the same relaxation time.", "The undoped values hang on the gap, and the coefficient above all on the assumption that electrons and holes have the same relaxation time. At 600 K they hold only for a perfect crystal, since a real one's defects can outnumber so few carriers. At 300 K so few carriers cross the gap that they aren't given.", "The highest power factor is sought among the dopings of 10¹⁷ to 10²¹ per cm³ that give the coefficient the carriers' own sign, and leave the Fermi level within 0.5 eV of the gap. At 600 and 900 K it is still rising at one of those limits.", "The remaining notes are on the crystal's structure and ground state.", "In r²SCAN, a gap as narrow as this crystal's is often half the real one, or less."]}, "run_times": {"this_property": ["r²SCAN+SOC single point with band energies, 8 runs (46 atoms, 54 k-points): from 64 s (bands at 25 k-points) to 2.1 min (bands at 20 k-points) on 16 vCPUs, summing to 13 min.", "Gaussian-process model of a hybrid's correction to the bands, 4 runs: 1 to 3 s each on 4 vCPUs (Intel Xeon), summing to 8 s.", "HSE06+SOC single point with band energies, 7 runs (46 atoms, 12 k-points, bands at 6 k-points, light settings): 7.6 to 14 min each on 8 vCPUs, summing to 76 min.", "r²SCAN+SOC single point with band energies, 4 runs (46 atoms, 54 k-points): from 2.5 min to 5.2 min (both of those: bands at 38 k-points) on 16 vCPUs (Intel Xeon), summing to 18 min.", "BoltzTraP2, band interpolation and Boltzmann transport, 3 runs (46 atoms, 20 bands): from 15 s (174 irreducible k-points) to 16 s (268 irreducible k-points) on 4 vCPUs (AMD EPYC), summing to 46 s.", "BoltzTraP2, band interpolation and search for valleys (46 atoms, 20 bands, 123 irreducible k-points): 4 s on 4 vCPUs (AMD EPYC).", "Together these used 18 vCPU-hours."]}}